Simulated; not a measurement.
{"formula": "C12H15BrN2O2", "space_group": "P2_1/m", "property": "effective masses", "method": {"name": "r²SCAN+rVV10 without spin–orbit coupling or phonons, as the bare bands' conductivity masses, averaged over each edge's carriers at 300 K", "program": "The DFT code and BoltzTraP2 26.3.1"}, "notes": ["A carrier's mass is the harmonic mean over directions.", "The distance to the next band is the least at one k-point, among the states within 0.1 eV of the edge.", "A density-of-states mass gives the effective density of states at 300 K, and can lie under the conductivity mass where a band isn't parabolic.", "Values are capped at 50 mₑ. A heavier mass is only rough, and the interpolation's noise can make it far too light.", "Coordinates of k are in the reciprocal axes of the conventional cell.", "The remaining notes are on the crystal's structure and ground state.", "In a crystal of molecules, the gap in r²SCAN+rVV10 was typically 35 to 45% narrower than by G₀W₀ in our tests."], "structure": {"cell": {"a": 9.099, "b": 6.612, "c": 9.294, "beta": 98.6}, "sites": [["C", "2e", 0.0125, 0.25, 0.4943], ["C", "2e", 0.0901, 0.25, 0.1769], ["C", "2e", 0.1564, 0.25, 0.0345], ["C", "2e", 0.1556, 0.25, 0.4507], ["C", "2e", 0.2154, 0.25, 0.308], ["C", "2e", 0.4731, 0.25, 0.1522], ["C", "4f", 0.2522, 0.0608, 0.0272], ["C", "4f", 0.3112, 0.0584, 0.299], ["C", "4f", 0.3775, 0.0604, 0.157], ["H", "2e", 0.0648, 0.25, 0.9434], ["H", "2e", 0.5267, 0.25, 0.0544], ["H", "2e", 0.5612, 0.25, 0.2465], ["H", "4f", 0.0199, 0.1162, 0.1808], ["H", "4f", 0.184, 0.5756, 0.0295], ["H", "4f", 0.2411, 0.5752, 0.3033], ["H", "4f", 0.2981, 0.0589, 0.9248], ["H", "4f", 0.4004, 0.0515, 0.3918], ["H", "4f", 0.4467, 0.5746, 0.1546], ["O", "2e", 0.1617, 0.25, 0.6947], ["O", "2e", 0.3841, 0.25, 0.6093], ["N", "2e", 0.0163, 0.25, 0.6354], ["N", "2e", 0.2497, 0.25, 0.5757], ["Br", "2e", 0.825, 0.25, 0.3809]], "relaxed_in": "r²SCAN+rVV10", "starting_structure": "a measured one from the Crystallography Open Database"}, "values": {"electron_mass_mₑ": 11, "electron_masses_by_direction_mₑ": {"along b": 6.3, "along a": 9.1, "normal to the ab plane": "over 50"}, "electron_density_of_states_mass_mₑ": 8.5, "effective_density_of_conduction_states_at_300_K_per_cm3": 6.2e+20, "conduction_bottom_at": "zone-boundary point k = (0.5, 0, 0)", "distance_to_the_next_conduction_band_eV": 0.13, "hole_mass_mₑ": 7.7, "hole_masses_by_direction_mₑ": {"along b": 3.0, "at 3° from a": 20, "at 3° from the normal to the ab plane": "over 50"}, "hole_density_of_states_mass_mₑ": 6.7, "effective_density_of_valence_states_at_300_K_per_cm3": 4.4e+20, "valence_top_at": "zone-boundary point k = (0.5, 0, −0.5)", "distance_to_the_next_valence_band_eV": 0.12}, "ground_state": {"method": "r²SCAN+rVV10", "program": "dft", "energy_above_hull_meV_per_atom": 329, "magnetic_order": "none"}, "notes_on_the_results": {"notes": ["The conduction band comes within 0.02 eV of its bottom at the zone-boundary point k = (0.5, 0, −0.5) too.", "Electrons, whose edge lies at the zone-boundary point k = (0.5, 0, 0): 6.32 mₑ along b, 9.09 along a and 1300 normal to the ab plane, with a harmonic mean of 11.1. Their band comes within 0.02 eV of that edge at the zone-boundary point k = (0.5, 0, −0.5), where the gap counts as direct. Their density-of-states mass, with all bands and valleys, is 8.52 mₑ. At the edge's own wavevector, the next band lies 0.44 eV higher. Among the states within 0.1 eV of the edge, that vertical distance falls to about 0.13 eV.", "Holes, whose edge lies at the zone-boundary point k = (0.5, 0, −0.5): 2.98 mₑ along b, 20.4 at 3° from a and 250 at 3° from the normal to the ab plane, with a harmonic mean of 7.73. Their density-of-states mass, with all bands and valleys, is 6.74 mₑ. At the edge's own wavevector, the next band lies 0.24 eV lower. Among the states within 0.1 eV of the edge, that vertical distance falls to about 0.12 eV."], "on_the_method": {"known_error": "We have no test on crystals of molecules or on bands as narrow as its electrons' and holes', whose masses depend strongly on the functional, and whose real carriers often hop as small polarons."}}, "run_times": {"this_property": ["r²SCAN+rVV10 single point with band energies, 6 runs (64 atoms, 16 k-points): from 8 s (bands at 1 k-point) to 60 s (bands at 320 k-points) on 16 vCPUs, summing to 3.1 min.", "BoltzTraP2, band interpolation and Boltzmann transport (64 atoms, 4 bands, 389 irreducible k-points): 4 s on 4 vCPUs (AMD EPYC).", "Together these used 50 vCPU-minutes."]}}